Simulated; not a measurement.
{"formula": "Au2ZnGa", "space_group": "C2/c", "property": "electric field gradients and quadrupole couplings", "method": {"name": "r²SCAN", "program": "dft", "known_error": "These runs use's own PAW data, which differ from the ground state's."}, "notes": ["The gradients are for atoms at rest. Vzz is the tensor's principal value of largest size. A coupling is the size of eQVzz/h, for the isotope's tabulated quadrupole moment Q (Stone, IAEA, INDC(NDS)-0833, 2021).", "Spin–orbit coupling is left out, which can move the gradients at and beside Au. In our tests it moved some heavy elements' by next to nothing, and Bi's in Bi₂Se₃ by over half."], "caution": "Some of these results are doubtful; see the notes after them.", "structure": {"cell": {"a": 7.241, "b": 7.392, "c": 6.443, "beta": 125.19}, "sites": [["Au", "8f", 0.2073, 0.1601, 0.2665], ["Zn", "4e", 0, 0.4698, 0.25], ["Ga", "4e", 0, 0.854, 0.25]], "relaxed_in": "r²SCAN", "starting_structure": "a calculated one from the Alexandria database"}, "values": {"sites": {"Au": {"Vzz_1e21_V_per_m2": -16.4, "asymmetry": 0.3, "Vzz_axis": "towards a neighbouring Au", "isotope": "197Au", "quadrupole_coupling_size_MHz": 217, "highest_NQR_line_MHz": 110}, "Zn": {"Vzz_1e21_V_per_m2": 4.05, "asymmetry": 0.24, "isotope": "67Zn", "quadrupole_coupling_size_MHz": 12.0, "highest_NQR_line_MHz": 3.54}, "Ga": {"Vzz_1e21_V_per_m2": 5.02, "asymmetry": 0.11, "isotope": "69Ga", "quadrupole_coupling_size_MHz": 20.8, "highest_NQR_line_MHz": 10.4}}}, "ground_state": {"method": "r²SCAN", "program": "dft", "energy_above_hull_meV_per_atom": 73, "magnetic_order": "none"}, "notes_on_the_results": {"notes": ["By Löwdin's projections in the DFT code, Au's d orbitals hold 9.69 electrons, and dxy + dx²−y² − (dxz + dyz)/2 − dz² is +0.02, with z along the axis of Vzz. These counts move charge from anions to cations, so they compare only between sites with like neighbours, and to about 0.03 electron. A positive imbalance makes Vzz more positive, but uneven p orbitals, which aren't counted, often outweigh it.", "The gradient at Au is less sure than the known error says. Those of linear gold(I) were 11 to 38% too small, and those of square-planar gold(III) up to 1.9 mm/s off, most of all where the measured one is near zero.", "At Zn and Ga, a coarser mesh of k-points may change the gradient by up to a quarter, or by 0.04 × 10²¹ V/m² where it is small."]}, "run_times": {"this_property": ["r²SCAN single point with electric field gradients (8 atoms, 3,328 k-points): 2.8 min on 16 vCPUs (Intel Xeon).", "r²SCAN single point with electric field gradients on a coarser k-mesh as a check (8 atoms, 1,440 k-points): 46 s on 4 vCPUs (Intel Xeon).", "r²SCAN single point (8 atoms, 720 k-points): 29 s on 16 vCPUs (Intel Xeon).", "Together these used 55 vCPU-minutes."]}}